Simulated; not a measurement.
{"formula": "Cu2SbF8", "space_group": "C2/m", "property": "magnetic ordering temperature, exchange couplings and magnons", "method": {"name": "r²SCAN linear response, with a classical Monte Carlo", "program": "The DFT code and UppASD 6.0.2", "known_error": "Our tests had too few crystals with such spins to give its error, but a weak ferromagnet's temperature can be over ten times too high."}, "notes": ["These values belong to the calculated collinear order, which may well not be the real one, and another order would have others.", "The spins are turned slightly, with all the electrons free to relax, and the energy is mapped on E = −Σ J e·e over pairs of unit vectors, so a positive J favours parallel spins.", "The response is on a k-mesh of 686 points, with 122 empty bands and a smearing of 0.1 eV.", "The response leaves out the U with which the crystal was relaxed.", "The Curie–Weiss temperature is much rougher than an ordering temperature, and can have the wrong sign where couplings compete.", "The values leave out spin–orbit coupling.", "The remaining notes are on the crystal's structure and ground state.", "r²SCAN+U can choose the wrong magnetic order, or give one to a crystal that really has none."], "caution": "Some of these results are doubtful; see the notes after them.", "structure": {"cell": {"a": 9.246, "b": 7.424, "c": 4.219, "beta": 90.34}, "sites": [["Cu", "4i", 0.3874, 0, 0.7466], ["Sb", "2a", 0, 0, 0], ["F", "4i", 0.1704, 0, 0.7426], ["F", "4i", 0.3998, 0, 0.2491], ["F", "8j", 0.089, 0.1833, 0.2428]], "relaxed_in": "r²SCAN+U (U = 3 eV on Cu)", "starting_structure": "a calculated one from the Alexandria database"}, "values": {"curie_temperature_K": null}, "ground_state": {"method": "r²SCAN+U", "program": "dft", "energy_above_hull_meV_per_atom": 97, "magnetic_order": "ferromagnetic", "kind_of_order_is_decided_in_this_method": false}, "notes_on_the_results": {"notes": ["This response gave KCuF₃ over four times its measured temperature, so for a fluoride with spins on Cu none of the figures below is given as a value.", "An oxide or a halide without a gap is often a false metal, whose couplings can be far from the real crystal's.", "In this calculation it is a metal. Its spins are Cu 0.50 μB, with what they induce around them.", "The chief couplings in meV, each with the first atom's number of such neighbours: Cu–Cu +0.9 (1 at 2.95 Å), +0.9 (1 at 2.98 Å), +23.5 (2 at 4.22 Å), +0.11 (4 at 5.93 Å), −1.3 (2 at 8.44 Å).", "All of one atom's couplings add up to: Cu +47.2 meV. The model fades them out between 7 and 14 Å, and each sum is of the faded ones, though the chief couplings are given whole.", "In the model this order is stable against every small turn, so no spiral, canting or other order lies lower.", "In a classical Monte Carlo (UppASD) it orders at 43 K, against 182 K in mean field. Its couplings of over a twentieth of the strongest join the spins only into chains. The Monte Carlo's figure then rests on what little holds the order together, and on the shape of the sample that was simulated, so it isn't given as a value. Whether and where the real crystal orders would also depend on quantum fluctuations and on the anisotropy, which is left out. The Curie–Weiss temperature is +182 K.", "Magnons, by UppASD's linear spin-wave theory without anisotropy: their band is 389 meV wide, and the stiffness D of ħω = Dq² is 68 meV Å², the geometric mean of three principal values that run from 7.7 to 1400. That is an exchange stiffness A of 0.19 pJ/m. The higher magnons would be broadened by the electrons' spin flips. The model holds these small moments at a fixed size, so its magnons may be far off.", "The remaining notes are on the crystal's structure and ground state.", "The magnetic order is undecided, since the lowest states are too close to rank with confidence.", "The ground state's Fermi level lies about 0.5 eV above a gap of about 1.3 eV, with 1 electron between them for every 11 atoms.", "The crystal comes out as a metal with its U, which suits insulators: a U favours moments, and an order of charges or orbitals that would open a gap can be missed."]}, "run_times": {"this_property": ["r²SCAN single point (11 atoms, 120 k-points, spin-polarised, light settings): 26 s on 4 vCPUs (AMD EPYC).", "r²SCAN single point with exchange couplings (11 atoms, 686 k-points, spin-polarised): 23 min on 16 vCPUs (AMD EPYC).", "UppASD, classical Heisenberg Monte Carlo temperature scan with the model's ground state and spin waves (2 spins and 158 couplings per cell, supercells of some thousands of spins): 39 s on 16 vCPUs (AMD EPYC).", "Together these used 6.3 vCPU-hours."]}}